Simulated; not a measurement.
{"series": "The ions of HfHₙF, in the gas", "what_changes": "the number of H ligands, n", "about": "These values are gathered from the members' own records, and the series may have further members that aren't given here. A pair of members is compared in the methods that have both. The methods disagree on it if two put it in opposite orders, each by more than any stated margin, and it's otherwise too close to tell if one is within that margin. Signs are counted likewise. A percentage is null where the mean size is within the margin. Agreement between methods doesn't show that they're right.", "quantities": [{"quantity": "the vertical ionisation energy, in eV", "methods_and_checks": ["Single points in PySCF, in a triple-zeta basis with diffuse functions (quadruple zeta for CCSD(T)), on ωB97X-D3(BJ) structures, with a shared spin–orbit shift and, unless the value is vertical, zero-point energy. A member may never have been made. The check that follows covers only the members that are marked as within it. On 24 measured vertical ionisation energies of transition metals' compounds (d⁰ and d¹⁰ halides and oxides, metallocenes and two carbonyls), ωB97M-V is off by a mean of 0.22 eV (2.3%), which passes the limit of 5% that was set beforehand, as do its trends."], "members": [{"member": "HfF", "note": "In ωB97M-V, HfF⁺ at the neutral's structure is a mixture of spins (⟨S²⟩ is 0.43, against 0.00 for a pure singlet), and no energy is corrected for that.", "ωB97M-V": 7.24, "PBE0-D3(BJ)": 7.22, "r²SCAN-D4": 7.11, "B2GP-PLYP-D3(BJ)": 7.23, "CCSD(T)": 7.3}, {"member": "HfHF", "note": "In ωB97M-V, HfHF is a mixture of spins (⟨S²⟩ is 0.15, against 0.00 for a pure singlet), and no energy is corrected for that.", "ωB97M-V": 7.45, "PBE0-D3(BJ)": 7.39, "r²SCAN-D4": 7.41, "B2GP-PLYP-D3(BJ)": 7.33, "CCSD(T)": 7.47}, {"member": "HfH2F", "note": "HfH2F keeps 1 imaginary mode, of up to 115i cm⁻¹, which pushing the atoms that way didn't remove.", "ωB97M-V": 7.94, "PBE0-D3(BJ)": 8.04, "r²SCAN-D4": 8.15, "B2GP-PLYP-D3(BJ)": 7.97, "CCSD(T)": 7.92}], "agreement": {"margin": 0.05, "all methods": {"on_each_member's_sign": {"agree": 3, "disagree": 0}, "on_each_pair's_order": {"agree": 3, "disagree": 0}}, "PBE0-D3(BJ) against ωB97M-V": {"on_each_member's_sign": {"agree": 3, "disagree": 0}, "on_each_pair's_order": {"agree": 3, "disagree": 0}, "mean_difference": 0.00667, "mean_absolute_difference_as_percent_of_the_mean_size": 0.8, "mean_absolute_difference_in_changes_between_members_as_percent_of_their_mean_size": 22.9}, "r²SCAN-D4 against ωB97M-V": {"on_each_member's_sign": {"agree": 3, "disagree": 0}, "on_each_pair's_order": {"agree": 3, "disagree": 0}, "mean_difference": 0.0133, "mean_absolute_difference_as_percent_of_the_mean_size": 1.7, "mean_absolute_difference_in_changes_between_members_as_percent_of_their_mean_size": 48.6}, "B2GP-PLYP-D3(BJ) against ωB97M-V": {"on_each_member's_sign": {"agree": 3, "disagree": 0}, "on_each_pair's_order": {"agree": 3, "disagree": 0}, "mean_difference": -0.0333, "mean_absolute_difference_as_percent_of_the_mean_size": 0.7, "mean_absolute_difference_in_changes_between_members_as_percent_of_their_mean_size": 21.4}, "CCSD(T) against ωB97M-V": {"on_each_member's_sign": {"agree": 3, "disagree": 0}, "on_each_pair's_order": {"agree": 3, "disagree": 0}, "mean_difference": 0.02, "mean_absolute_difference_as_percent_of_the_mean_size": 0.4, "mean_absolute_difference_in_changes_between_members_as_percent_of_their_mean_size": 11.4}}}, {"quantity": "the adiabatic ionisation energy, in eV", "methods_and_checks": ["Single points in PySCF, in a triple-zeta basis with diffuse functions (quadruple zeta for CCSD(T)), on ωB97X-D3(BJ) structures, with a shared spin–orbit shift and, unless the value is vertical, zero-point energy. A member may never have been made. Each ion has the lowest form that any start reached. Other isomers weren't searched for, and may lie lower. The check that follows covers only the members that are marked as within it. On 23 measured adiabatic ionisation energies of transition metals' compounds (small oxides, carbonyls, Cp compounds and three monofluorides), ωB97M-V is off by a mean of 0.22 eV (2.9%), which passes the limit of 5% that was set beforehand, as do its trends."], "members": [{"member": "HfF", "note": "In ωB97M-V, HfF⁺ is a mixture of spins (⟨S²⟩ is 0.38, against 0.00 for a pure singlet), and no energy is corrected for that.", "ωB97M-V": 7.15, "PBE0-D3(BJ)": 7.12, "r²SCAN-D4": 7.02, "B2GP-PLYP-D3(BJ)": 7.15, "CCSD(T)": 7.22}, {"member": "HfHF", "note": "In ωB97M-V, HfHF is a mixture of spins (⟨S²⟩ is 0.15, against 0.00 for a pure singlet), and no energy is corrected for that.", "ωB97M-V": 7.22, "PBE0-D3(BJ)": 7.12, "r²SCAN-D4": 7.11, "B2GP-PLYP-D3(BJ)": 7.09, "CCSD(T)": 7.25}, {"member": "HfH2F", "note": "HfH2F keeps 1 imaginary mode, of up to 115i cm⁻¹, which pushing the atoms that way didn't remove.", "ωB97M-V": 7.43, "PBE0-D3(BJ)": 7.46, "r²SCAN-D4": 7.51, "B2GP-PLYP-D3(BJ)": 7.44, "CCSD(T)": 7.44}], "agreement": {"margin": 0.05, "all methods": {"on_each_member's_sign": {"agree": 3, "disagree": 0}, "on_each_pair's_order": {"agree": 2, "disagree": 1}}, "PBE0-D3(BJ) against ωB97M-V": {"on_each_member's_sign": {"agree": 3, "disagree": 0}, "on_each_pair's_order": {"agree": 2, "disagree": 0, "too_close_to_tell": 1}, "mean_difference": -0.0333, "mean_absolute_difference_as_percent_of_the_mean_size": 0.7, "mean_absolute_difference_in_changes_between_members_as_percent_of_their_mean_size": 46.4}, "r²SCAN-D4 against ωB97M-V": {"on_each_member's_sign": {"agree": 3, "disagree": 0}, "on_each_pair's_order": {"agree": 3, "disagree": 0}, "mean_difference": -0.0533, "mean_absolute_difference_as_percent_of_the_mean_size": 1.5, "mean_absolute_difference_in_changes_between_members_as_percent_of_their_mean_size": 75.0}, "B2GP-PLYP-D3(BJ) against ωB97M-V": {"on_each_member's_sign": {"agree": 3, "disagree": 0}, "on_each_pair's_order": {"agree": 2, "disagree": 1}, "mean_difference": -0.04, "mean_absolute_difference_as_percent_of_the_mean_size": 0.6, "mean_absolute_difference_in_changes_between_members_as_percent_of_their_mean_size": 50.0}, "CCSD(T) against ωB97M-V": {"on_each_member's_sign": {"agree": 3, "disagree": 0}, "on_each_pair's_order": {"agree": 2, "disagree": 0, "too_close_to_tell": 1}, "mean_difference": 0.0367, "mean_absolute_difference_as_percent_of_the_mean_size": 0.5, "mean_absolute_difference_in_changes_between_members_as_percent_of_their_mean_size": 21.4}}}, {"quantity": "the adiabatic electron affinity, in eV", "methods_and_checks": ["Single points in PySCF, in a triple-zeta basis with diffuse functions (quadruple zeta for CCSD(T)), on ωB97X-D3(BJ) structures, with a shared spin–orbit shift and, unless the value is vertical, zero-point energy. A member may never have been made. Each ion has the lowest form that any start reached. Other isomers weren't searched for, and may lie lower. The check that follows covers only the members that are marked as within it. On 36 measured adiabatic electron affinities of transition metals' compounds (mostly oxides and carbonyls, with only two halides), ωB97M-V is off by a mean of 0.20 eV (9.8%), which passes the limit of 12% that was set beforehand, as do its trends."], "members": [{"member": "HfF", "note": "In ωB97M-V the anion lies above the neutral and a free electron, so it's at best metastable. HfF⁻ holds its electron so weakly that more diffuse functions might bind it markedly more.", "ωB97M-V": -0.01, "PBE0-D3(BJ)": 0.22, "r²SCAN-D4": 0.29, "B2GP-PLYP-D3(BJ)": 0.04, "CCSD(T)": 0.11}, {"member": "HfHF", "note": "In ωB97M-V, HfHF is a mixture of spins (⟨S²⟩ is 0.15, against 0.00 for a pure singlet), and no energy is corrected for that.", "ωB97M-V": 0.66, "PBE0-D3(BJ)": 0.71, "r²SCAN-D4": 0.71, "B2GP-PLYP-D3(BJ)": 0.68, "CCSD(T)": 0.73}, {"member": "HfH2F", "note": "HfH2F keeps 1 imaginary mode, of up to 115i cm⁻¹, which pushing the atoms that way didn't remove. In the reference determinant of CCSD(T), HfH2F⁻ is a mixture of spins (⟨S²⟩ is 0.33, against 0.00 for a pure singlet), which makes CCSD(T) less sure.", "ωB97M-V": 0.62, "PBE0-D3(BJ)": 0.56, "r²SCAN-D4": 0.61, "B2GP-PLYP-D3(BJ)": 0.62, "CCSD(T)": 0.75}], "agreement": {"margin": 0.05, "all methods": {"on_each_member's_sign": {"agree": 2, "disagree": 0, "too_close_to_tell": 1}, "on_each_pair's_order": {"agree": 2, "disagree": 0, "too_close_to_tell": 1}}, "PBE0-D3(BJ) against ωB97M-V": {"on_each_member's_sign": {"agree": 2, "disagree": 0, "too_close_to_tell": 1}, "on_each_pair's_order": {"agree": 2, "disagree": 0, "too_close_to_tell": 1}, "mean_difference": 0.0733, "mean_absolute_difference_as_percent_of_the_mean_size": 26.4, "mean_absolute_difference_in_changes_between_members_as_percent_of_their_mean_size": 43.3}, "r²SCAN-D4 against ωB97M-V": {"on_each_member's_sign": {"agree": 2, "disagree": 0, "too_close_to_tell": 1}, "on_each_pair's_order": {"agree": 2, "disagree": 0, "too_close_to_tell": 1}, "mean_difference": 0.113, "mean_absolute_difference_as_percent_of_the_mean_size": 27.9, "mean_absolute_difference_in_changes_between_members_as_percent_of_their_mean_size": 46.3}, "B2GP-PLYP-D3(BJ) against ωB97M-V": {"on_each_member's_sign": {"agree": 2, "disagree": 0, "too_close_to_tell": 1}, "on_each_pair's_order": {"agree": 2, "disagree": 0, "too_close_to_tell": 1}, "mean_difference": 0.0233, "mean_absolute_difference_as_percent_of_the_mean_size": 5.4, "mean_absolute_difference_in_changes_between_members_as_percent_of_their_mean_size": 7.5}, "CCSD(T) against ωB97M-V": {"on_each_member's_sign": {"agree": 2, "disagree": 0, "too_close_to_tell": 1}, "on_each_pair's_order": {"agree": 2, "disagree": 0, "too_close_to_tell": 1}, "mean_difference": 0.107, "mean_absolute_difference_as_percent_of_the_mean_size": 24.8, "mean_absolute_difference_in_changes_between_members_as_percent_of_their_mean_size": 9.0}}}, {"quantity": "the peak of the total cross section for ionisation by electrons, in Å²", "methods_and_checks": ["The binary-encounter-Bethe (BEB) model, on PySCF's Hartree–Fock orbitals with its threshold moved to DFT's ionisation energy, or on G₀W₀'s levels from ωB97X-D3(BJ). Both have core potentials beyond Ne. On 1 measured peak cross section of a transition metal's compound, BEB on Hartree–Fock's levels is off by 0.30 Å² (2.0%), but that is too few to judge."], "members": [{"member": "HfF", "BEB on Hartree–Fock's levels": 6.79, "BEB on G₀W₀'s levels": 7.32}, {"member": "HfHF", "note": "In ωB97M-V, HfHF is a mixture of spins (⟨S²⟩ is 0.15, against 0.00 for a pure singlet), and no energy is corrected for that.", "BEB on Hartree–Fock's levels": 6.5, "BEB on G₀W₀'s levels": 7.19}, {"member": "HfH2F", "note": "HfH2F keeps 1 imaginary mode, of up to 115i cm⁻¹, which pushing the atoms that way didn't remove.", "BEB on Hartree–Fock's levels": 6.35, "BEB on G₀W₀'s levels": 7.06}], "agreement": {"BEB on G₀W₀'s levels against BEB on Hartree–Fock's levels": {"on_each_member's_sign": {"agree": 3, "disagree": 0}, "on_each_pair's_order": {"agree": 3, "disagree": 0}, "mean_difference": 0.643, "mean_absolute_difference_as_percent_of_the_mean_size": 9.8, "mean_absolute_difference_in_changes_between_members_as_percent_of_their_mean_size": 40.9}}}, {"quantity": "the mean static electronic polarisability, in Å³", "methods_and_checks": ["ωB97M-V without its VV10 term, in PySCF, with all electrons in x2c-TZVPPall and diffuse functions. The polarisability is the electronic part alone, from the dipole in small static fields. The check that follows covers only the members that are marked as within it. On 16 measured polarisabilities (of hydrides, halides, three metallocenes and OsO4), ωB97M-V is off by a mean of 0.31 Å³ (3.6%), which passes the limit of 6% that was set beforehand, as do its trends."], "members": [{"member": "HfF", "ωB97M-V": 12.3}, {"member": "HfHF", "note": "In ωB97M-V, HfHF is a mixture of spins (⟨S²⟩ is 0.15, against 0.00 for a pure singlet), and no energy is corrected for that.", "ωB97M-V": 10.6}, {"member": "HfH2F", "note": "HfH2F keeps 1 imaginary mode, of up to 115i cm⁻¹, which pushing the atoms that way didn't remove.", "ωB97M-V": 7.98}]}]}